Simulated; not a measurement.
{"formula": "GaAsO4", "space_group": "P3_121", "property": "point defect", "of": {"defect": "Si on As's site"}, "method": {"name": "r²SCAN supercell at one k-point, searched from several starting structures in PBEsol, corrected for its size, and set against HSE06's band edges", "program": "VASP 6.6.1, with our DFT code for the band edges and the permittivity, and pydefect 0.10.1 for the correction", "known_error": "Twenty-four acceptors' levels were 0.26 eV from measured ones on average, and mostly too deep, and localised holes were up to 0.8 eV too deep; formation energies were 0.5 eV off for Schottky and Frenkel pairs, nearly all in halides, and a like calculation of neutral oxygen vacancies was 0.8 eV off."}, "notes": ["Charges from +3 to −1 were calculated, in a supercell of 72 atoms whose images lie 10.0 Å apart. There, at one mean-value k-point, away from Γ, VASP relaxed 13 defect structures with PBEsol, and then, with r²SCAN, the best at each charge that the defect held. A relaxation stops, often at its first step in the second functional, once it is predicted to gain under 4 meV more in the first or 8 meV in the second, and that gain is counted. One that runs out of steps may have up to 50 meV left. The size correction (after Kumagai and Oba) uses a static permittivity of 5.9 to 6.0 by axis.", "The remaining notes are on the crystal's structure and ground state.", "The gap in r²SCAN is typically 20 to 30% too narrow, by our tests."], "caution": "Some of these results are doubtful; see the notes after them.", "structure": {"cell": {"a": 4.999, "c": 11.439}, "sites": [["Ga", "3a", 0.451, 0, "1/3"], ["As", "3b", 0.4491, 0, "5/6"], ["O", "6c", 0.0801, 0.6825, 0.2836], ["O", "6c", 0.1014, 0.7044, 0.7949]], "relaxed_in": "r²SCAN", "starting_structure": "a measured one from the Crystallography Open Database"}, "values": {"host_band_gap_eV": 5.41, "stable_charges": [0, -1], "further_charges_may_be_stable": true, "transition_levels": [{"charges": "0/-1", "above_valence_band_eV": 2.52, "below_conduction_band_eV": 2.88, "kind": "hole localised at the defect"}], "formation_energy_with_fermi_level_at_valence_band_top_eV": {"0": 1.86, "-1": 4.38}, "formation_energy_with_fermi_level_in_mid_gap_eV": 1.68, "growth_for_these_energies": {"favours_the_defect": "most", "chemical_potentials_from_elements_at_0_K_eV": {"Si": -6.86, "As": -1.93}, "in_equilibrium_with": ["O₂ gas at 1000 K and 1 bar", "solid Ga₂O₃ from the Materials Project", "solid SiO₂ from the Materials Project"]}, "unpaired_electrons": {"0": 1, "-1": 0}, "capture_of_a_carrier": {"charge_before": 0, "captures": "electron", "zero_phonon_line_eV": 2.88, "relaxation_energy_eV": 1.1, "mean_phonon_energy_meV": 71, "huang_rhys_factor": 15.4, "classical_barrier_to_nonradiative_capture_eV": 0.72, "emission_peak_if_radiative_eV": 1.78, "emission_width_at_300_K_eV": 0.7}}, "ground_state": {"method": "r²SCAN", "program": "our DFT code", "energy_above_hull_meV_per_atom": 0, "magnetic_order": "none"}, "notes_on_the_results": {"notes": ["Aligned by the mean electrostatic potential, HSE06's valence-band top lies 0.84 eV below r²SCAN's, and its conduction-band bottom 0.45 eV above r²SCAN's, whose gap is 4.11 eV with the supercell's settings. Unless it is said below, a deep level stays put while those edges move, so its depth changes by that edge's shift.", "At the level (0/−1) the hole is localised on a single O (one with 1 Ga and 1 Si neighbours). Its energy is taken from the orbital that it empties, in the distorted cell with that orbital filled, since r²SCAN would spread it out, and moves with the valence-band top from r²SCAN to HSE06. It isn't known whether the defect can turn positive, since no starting structure put a second hole into the first one's distortion.", "At a charge of −1, it has 4 O at 1.62 Å, where As had 4 O at 1.68 Å. At a charge of 0 the defect has the localised hole. 63% of its orbital is on one O, with 24% on another O nearby. The first O's bond to Si, of 1.62 Å, lengthens by 0.06 Å, and its bond to Ga, of 1.78 Å, lengthens by 0.10 Å.", "At a charge of 0 the defect can capture an electron from the conduction-band bottom, which frees 2.88 eV. The atoms then move, by 2.6 amu^½ Å in mass-weighted distance, and give 1.10 eV to phonons, so the emission peaks at 1.78 eV. Of that relaxation, 0.34 eV is the correction for the cell's size, mostly for the ions' polarisation beyond it. The motion and its forces are only those within the cell. By the forces that set off that motion, the phonons' mean energy is 71 meV, and so the Huang–Rhys factor is 15. That makes the band 0.66 eV wide at half its height in the cold, and 0.70 eV at 300 K. The two states' parabolas cross 0.72 eV up, which is the classical barrier to capture without light. Any error in HSE06's gap passes into these energies. Stiff modes rule the phonons' mean energy, so the Huang–Rhys factor is a lower bound. In our tests in GaN, this method's emission peaks were 0.15 to 0.9 eV too low.", "These further numbers aren't settled. A state at a charge of +1 isn't counted, since this method can't put a further, loosely held hole on the same footing as the trapped first one. If it is counted, then by r²SCAN's own states, at +1, 0 and −1, without the trapped one, (+1/0) lies 0.47 eV above the valence-band top.", "By this method a hole also traps itself in the perfect crystal, by 0.88 eV, so no more than the rest of its depth binds it to the defect.", "O₂ is taken as no richer than at 1000 K and 1 bar, and all else is at 0 K. With the Fermi level less than 1.02 eV below the conduction-band bottom its energy is below zero, so it would form until it had pushed the Fermi level back.", "Only the nearest neighbours are listed, so longer bonds may be left out. HSE06 often makes so wide a gap too narrow, by a few tenths of an eV or, in the widest, by over 2 eV, so levels may lie further from one edge or both than is given, and one just inside the true gap may be missed. The edges' error also passes into the formation energies of charged states, and of those with a shallow or localised carrier."]}, "run_times": {"this_property": ["Our DFT code, r²SCAN single point (18 atoms, 50 k-points): 8 s on 4 vCPUs (AMD EPYC 9R45).", "Our DFT code, HSE06 single point (18 atoms, 36 k-points): 29 s on 16 vCPUs (AMD EPYC).", "Our DFT code, r²SCAN single point with band energies (18 atoms, 72 k-points, bands at 4 k-points): 12 s on 4 vCPUs (Intel Xeon 6975P-C).", "Our DFT code, r²SCAN DFPT Γ-point phonons, permittivity and Born charges with their ground state (18 atoms, 50 k-points, further k-points of its own for the field's response): 1.8 min on 4 vCPUs (Intel Xeon 6975P-C).", "pydefect, finite-size charge corrections, 21 runs: 2 to 3 s each on 4 vCPUs, summing to 44 s.", "Its runs, timed or not, include those on the perfect crystal, and any on an element, but not those behind its hull of competing phases."]}}